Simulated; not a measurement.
{"formula": "Ti4MnCo5", "space_group": "P4/mmm", "property": "Bader charges", "method": {"name": "r²SCAN, with Bader's analysis of the density", "program": "our DFT code", "known_error": "In our tests on over 100 crystals, our DFT code's and VASP's mean charges of an element differed by 0.01 e in the median, and by about 0.3 e at most, in perchlorates, where our DFT code's match a calculation with all the electrons."}, "notes": ["Sites are numbered by element in the order of the structure's list, and are given only where an element's atoms differ by 0.05 e or more.", "A Bader charge is not an oxidation state: in a salt it's usually smaller, and in an alloy it also counts how the atoms share the space.", "Our own script averages the atoms' charges, and gives any maximum of the density on a bond between two like atoms of a non-metal or metalloid to those atoms.", "Electrons between the atoms, as in an electride, count as an atom's unless the density has a maximum there.", "The remaining notes are on the crystal's structure and ground state.", "r²SCAN puts the magnetic metals Cr, Fe and Co too low in energy beside many of their compounds, so one that has been made can seem unstable, most of all where that element is among its competing phases.", "r²SCAN can give a metal moments that are too large, or that the real one lacks, and can choose the wrong order."], "values": {"mean_charges_e": {"Ti": 1.33, "Mn": 0.42, "Co": -1.15}, "charges_of_unlike_sites_e": {"Co1": -1.3, "Co2": -0.94, "Co3": -1.29}, "mean_basin_volumes_Å3": {"Ti": 9.7, "Mn": 11.8, "Co": 16.0}}, "structure": {"cell": {"a": 2.978, "c": 14.717}, "sites": [["Ti", "2g", 0, 0, 0.1934], ["Ti", "2g", 0, 0, 0.3978], ["Mn", "1a", 0, 0, 0], ["Co", "1d", 0.5, 0.5, 0.5], ["Co", "2h", 0.5, 0.5, 0.099], ["Co", "2h", 0.5, 0.5, 0.2973]], "relaxed_in": "r²SCAN", "starting_structure": "a calculated one from the Alexandria database"}, "ground_state": {"method": "r²SCAN", "program": "our DFT code", "energy_above_hull_meV_per_atom": 19, "magnetic_order": "ferromagnetic"}, "run_times": {"this_property": ["Our DFT code, r²SCAN single point with Bader charges (10 atoms, 676 k-points, spin-polarised): 1.8 min on 4 vCPUs (AMD EPYC)."]}}